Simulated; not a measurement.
{"formula": "Ag4Au4In", "space_group": "I4/mmm", "property": "Mössbauer parameters", "of": {"nucleus": "197Au"}, "method": {"name": "r²SCAN", "program": "dft", "known_error": "Those of linear gold(I) were 11 to 38% too small, and those of square-planar gold(III) up to 1.9 mm/s off, most of all where the measured one is near zero."}, "notes": ["Spin–orbit coupling is left out, which can move the gradients at and beside Au and In. In our tests it moved some heavy elements' by next to nothing, and Bi's in Bi₂Se₃ by over half."], "values": {"sites": {"Au": {"isomer_shift_mm_per_s": null, "quadrupole_splitting_mm_per_s": -0.24, "Vzz_1e21_V_per_m2": -2.24, "asymmetry": 0.31, "Vzz_axis": "along c"}}}, "structure": {"cell": {"a": 8.701, "c": 4.233}, "sites": [["Ag", "8h", 0.3323, 0.3323, 0], ["Au", "8i", 0.3321, 0, 0], ["In", "2a", 0, 0, 0]], "relaxed_in": "r²SCAN", "starting_structure": "a calculated one from the Alexandria database"}, "ground_state": {"method": "r²SCAN", "program": "dft", "energy_above_hull_meV_per_atom": 28, "magnetic_order": "none"}, "notes_on_the_results": {"notes": ["The parameters are for atoms at rest. Velocities are for the γ ray of 77.3 keV. The splitting has the sign of eQVzz, for the ground level's tabulated quadrupole moment Q of +547 mb (Stone, IAEA, INDC(NDS)-0833, 2021).", "At Au the isomer shift comes out as +0.64 mm/s.", "At Au, a coarser mesh of k-points changes the quadrupole splitting by 0.02 mm/s.", "By Löwdin's projections in the DFT code, Au's d orbitals hold 9.77 electrons, and dxy + dx²−y² − (dxz + dyz)/2 − dz² is −0.01, with z along the axis of Vzz. These counts move charge from anions to cations, so they compare only between sites with like neighbours, and to about 0.03 electron. A positive imbalance makes Vzz more positive, but uneven p orbitals, which aren't counted, often outweigh it.", "The isomer shift is against a source in Pt, from the density at the nucleus by a straight line that is fitted to the measured shifts of 12 sites. It misses those by nearly a fifth of their range, so the shift isn't given as a value.", "The remaining notes are on the crystal's structure and ground state.", "Another structure of this formula, one from Alexandria in space group I4/mmm too but with its atoms arranged differently, lies 7 meV per atom below the crystal."]}, "run_times": {"this_property": ["r²SCAN single point with electric field gradients (9 atoms, 2,560 k-points): 2.4 min on 4 vCPUs (Intel Xeon).", "r²SCAN single point with electric field gradients on a coarser k-mesh as a check (9 atoms, 1,215 k-points): 68 s on 4 vCPUs (Intel Xeon).", "r²SCAN single point (9 atoms, 648 k-points): 25 s on 4 vCPUs (AMD EPYC).", "Together these used 16 vCPU-minutes."]}}